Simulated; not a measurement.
{"formula": "CaYPd4Ge2", "space_group": "P-6m2", "property": "electric field gradients and quadrupole couplings", "method": {"name": "r²SCAN", "program": "our DFT code", "known_error": "In our tests on 74 crystals, 83 quadrupole couplings of various elements lay typically 10% from the measured ones, and within 25% four times in five, though small ones can be far off."}, "notes": ["The gradients are for atoms at rest. Vzz is the tensor's principal value of largest size. A coupling is the size of eQVzz/h, for the isotope's tabulated quadrupole moment Q (Stone, IAEA, INDC(NDS)-0833, 2021). A site's number counts its element's sites in the structure's order."], "caution": "Some of these results are doubtful; see the notes after them.", "structure": {"cell": {"a": 4.346, "c": 9.204}, "sites": [["Ca", "1a", 0, 0, 0], ["Y", "1d", "1/3", "2/3", 0.5], ["Pd", "2g", 0, 0, 0.3303], ["Pd", "2h", "1/3", "2/3", 0.1831], ["Ge", "2i", "2/3", "1/3", 0.2525]], "relaxed_in": "r²SCAN", "starting_structure": "a calculated one from the Open Quantum Materials Database"}, "values": {"sites": {"Ca": {"Vzz_1e21_V_per_m2": -1.73, "asymmetry": 0.0, "Vzz_axis": "along c (towards a neighbouring Pd)", "isotope": "43Ca", "quadrupole_coupling_size_MHz": 1.71, "highest_NQR_line_MHz": 0.367}, "Y": {"Vzz_1e21_V_per_m2": -3.6, "asymmetry": 0.0}, "Pd1": {"Vzz_1e21_V_per_m2": 1.15, "asymmetry": 0.0, "isotope": "105Pd", "quadrupole_coupling_size_MHz": 18.4, "highest_NQR_line_MHz": 5.51}, "Pd2": {"Vzz_1e21_V_per_m2": 5.16, "asymmetry": 0.0, "isotope": "105Pd", "quadrupole_coupling_size_MHz": 82.4, "highest_NQR_line_MHz": 24.7}, "Ge": {"Vzz_1e21_V_per_m2": 10.0, "asymmetry": 0.0, "isotope": "73Ge", "quadrupole_coupling_size_MHz": 47.5, "highest_NQR_line_MHz": 7.92}}}, "ground_state": {"method": "r²SCAN", "program": "our DFT code", "energy_above_hull_meV_per_atom": 87, "magnetic_order": "none"}, "notes_on_the_results": {"notes": ["The gradient at Pd1 and Pd2 is what is left of large parts that cancel. In our repeats of gradients over 0.3 × 10²¹ V/m² that passed our other checks, our DFT code's and VASP's sizes differed by over a quarter at 3 of 36 sites of Pd and 12 of 55 of Pt.", "At Y, Pd1, Pd2 and Ge, a coarser mesh of k-points may change the gradient by up to a quarter, or by 0.04 × 10²¹ V/m² where it is small."]}, "run_times": {"this_property": ["Our DFT code, r²SCAN single point with electric field gradients (8 atoms, 3,249 k-points): 17 s on 16 vCPUs (AMD EPYC).", "Our DFT code, r²SCAN single point with electric field gradients (8 atoms, 1,575 k-points): 51 s on 4 vCPUs (Intel Xeon).", "Together these used 7.9 vCPU-minutes."]}}